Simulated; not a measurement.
{"formula": "PtCuAu3", "space_group": "C2/c", "property": "Bader charges", "method": {"name": "r²SCAN, with Bader's analysis of the density", "program": "our DFT code", "known_error": "In our tests on over 100 crystals, our DFT code's and VASP's mean charges of an element differed by 0.01 e in the median, and by about 0.3 e at most, in perchlorates, where our DFT code's match a calculation with all the electrons."}, "notes": ["Sites are numbered by element in the order of the structure's list, and are given only where an element's atoms differ by 0.05 e or more.", "A Bader charge is not an oxidation state: in a salt it's usually smaller, and in an alloy it also counts how the atoms share the space.", "Our own script averages the atoms' charges, and gives any maximum of the density on a bond between two like atoms of a non-metal or metalloid to those atoms.", "Electrons between the atoms, as in an electride, count as an atom's unless the density has a maximum there.", "The values leave out spin–orbit coupling."], "values": {"mean_charges_e": {"Pt": -0.21, "Cu": 0.45, "Au": -0.08}, "charges_of_unlike_sites_e": {"Au1": -0.08, "Au2": -0.12, "Au3": -0.05}, "mean_basin_volumes_Å3": {"Pt": 17.2, "Cu": 11.2, "Au": 17.2}}, "structure": {"cell": {"a": 4.81, "b": 14.45, "c": 4.825, "beta": 107.62}, "sites": [["Pt", "4e", 0, 0.1521, 0.25], ["Cu", "4e", 0, 0.3448, 0.25], ["Au", "4e", 0, 0.5536, 0.25], ["Au", "4e", 0, 0.7505, 0.25], ["Au", "4e", 0, 0.9469, 0.25]], "relaxed_in": "r²SCAN", "starting_structure": "a calculated one from the Alexandria database"}, "ground_state": {"method": "r²SCAN", "program": "our DFT code", "energy_above_hull_meV_per_atom": 64, "magnetic_order": "none"}, "run_times": {"this_property": ["Our DFT code, r²SCAN single point with Bader charges (10 atoms, 600 k-points): 29 s on 16 vCPUs (Intel Xeon)."]}}